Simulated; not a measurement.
{"formula": "Cu2InGaTe4", "space_group": "I-42m", "property": "barrier to an ion's migration", "of": {"ion": "Cu", "charge": 1, "mechanism": "interstitial", "path": "the easiest"}, "method": {"name": "HSE06 in a supercell, on paths from nudged elastic bands in the learned potential PET-MAD", "program": "The DFT code, with UPET 0.3.1 and ASE 3.30 for the paths", "known_error": "In our tests on 21 barriers of charged defects in insulators, nearly all of them vacancies, HSE06 missed the measured one by 0.16 eV on average and was too low in 17, where r²SCAN missed by 0.13 eV."}, "notes": ["The barrier is the least energy, above the lowest form of one isolated interstitial, at which the hops that were found join into an endless path. The energy to make the interstitial, its binding to other defects, and zero-point motion are left out.", "The supercell has 64 atoms and repeats every 12.2 Å, with the crystal's lattice held. The interstitial is made by adding Cu⁺, against a uniform background charge, so no polaron goes with it. The lattice is r²SCAN+rVV10's, and HSE06's own could give another barrier. Nothing is added to HSE06 for the dispersion forces that the ground state's method has. The potential has no notion of charge, so its own energies may be those of another charge.", "The potential's own figures, the hops' lengths and the size corrections come from structures that the learned potential PET-MAD relaxed and DFT didn't. The potential was trained on r²SCAN, and has no notion of charge.", "Each energy has its own size correction, for the strain between the defect and its periodic copies, which the potential finds in a cell of 320 atoms.", "HSE06 samples the supercell's whole zone with a mesh of 4 k-points.", "The search follows a limited number of forms and hops, and can miss a lower path.", "Fixed settings of the search for hops, unless a run says otherwise: BFGS relaxes the defect's forms to 0.015 eV/Å or for 150 steps, whichever comes first. Each hop is first relaxed halfway along, in up to 5 of the roomiest ways past the atoms in between. Only hops that may bear on a barrier, and a few more, get a band, by one of those ways. Another way gets one only if its middle lies below that band's top, so a lower way can be missed. A band starts with 5 to 9 images between its ends, and has springs of 1 eV/Å² and the improved tangent. FIRE moves it to 0.3 eV/Å or for 25 steps, and then, with its top image climbing and looser limits for the others, to 0.04 eV/Å or for 80 steps. A band that passes a resting place is split there. A top image that hasn't settled is then moved on its own, by BFGS. A hop is given up if its ends relax to other places, if over 0.12 eV/Å is left on its top image, or if an atom jumps over 2.2 Å between images. In a larger cell BFGS relaxes each form and saddle to 0.01 eV/Å or for 110 steps, with a saddle kept from moving along its unstable mode, or along its band if none is found. It counts as lost there if its fastest atom's distance to one of its 4 nearest neighbours changes by over 0.3 Å. Any band still running 120 minutes into the search is stopped, and so is any relaxation at 180 minutes.", "Fixed settings of the denser bands in PET-MAD: up to 12 hops that still have no saddle, and may decide the easiest path or the barrier that was asked for, get such bands from two starts, and keep the lower. Those have 7 to 35 images between their ends, whatever number the run has set, and springs of 5 eV/Å². FIRE moves them whole for up to 250 steps, and only then do their top images climb, by BFGS. They are given up 220 minutes into the search, and in this potential the search's other two limits on time are 180 minutes longer than usual.", "Fixed settings of DFT's correction of a hop: it takes up to 10 quasi-Newton steps, which start from the potential's force constants and move no atom over 0.2 Å. They end once the next is predicted to change the energy by under 0.02 eV, or 0.06 after the last that is allowed, and that change is added. A saddle whose first forces reach 0.15 eV/Å (rms) is also tested by a step off it, if any step is left. HSE06 takes its own such steps after the semilocal functional's, from that one's geometry and force constants wherever it has settled the cell.", "The values leave out spin–orbit coupling.", "The remaining notes are on the crystal's structure and ground state.", "The ground state's two gaps alone don't show whether spin–orbit coupling has inverted the bands.", "r²SCAN+rVV10 puts Cu's and Ag's filled d levels too high, so such a compound's gap is typically 0.6 to 1.1 eV too narrow, and can close.", "With spin–orbit coupling a gap in r²SCAN+rVV10 is usually too narrow, unless the bands are inverted, so it needn't be nearer the real one than the gap without."], "values": {"barrier_eV": 0.23, "path_crosses_the_crystal": "in the ab plane", "hops_calculated_in_DFT": [{"between": "form A and form D", "length_Å": 2.34, "saddle_above_the_lowest_form_eV": 0.23}, {"between": "form A and form C", "length_Å": 2.26, "saddle_above_the_lowest_form_eV": 0.23}], "energy_above_the_lowest_form_eV": {"form B": 0.0, "form A": 0.04, "form C": 0.14, "form D": 0.2}, "neighbours_of_the_moving_ion": {"at_the_limiting_saddle": "1 Ga at 2.71 Å, 4 Te at 2.71 to 3.07 Å and 1 Cu at 2.47 Å", "nearest_other_atom_there": "In at 2.85 Å", "nearest_Ga_there_had_they_not_moved": "2.59 Å"}, "size_correction_in_the_barrier_eV": 0.01, "by_the_learned_potential_alone": {"barrier_eV": 0.27, "energies_along_the_limiting_hop_without_size_correction_eV": [0.0, 0.05, 0.14, 0.24, 0.27, 0.23, 0.18], "limiting_hop_bows_by_Å": 0.5}}, "structure": {"cell": {"a": 6.108, "c": 12.145}, "sites": [["Cu", "4d", 0, 0.5, 0.25], ["In", "2a", 0, 0, 0], ["Ga", "2b", 0, 0, 0.5], ["Te", "8i", 0.2376, 0.2376, 0.3631]], "relaxed_in": "r²SCAN+rVV10", "starting_structure": "a calculated one from the Alexandria database"}, "ground_state": {"method": "r²SCAN+rVV10", "program": "dft", "energy_above_hull_meV_per_atom": 4, "magnetic_order": "none"}, "notes_on_the_results": {"notes": ["As the potential relaxes it, without DFT, the interstitial can rest in several forms. Form A is at (0.08, 0.43, 0.54), with 3 Te at 2.62 Å, 1 Ga at 2.80 Å, 1 In at 2.81 Å and 1 Cu at 2.55 Å. Form B, which is as low, is at (0.00, 0.50, 0.00), with 4 Te at 2.73 to 2.77 Å, 2 In at 3.11 to 3.22 Å, 2 Ga at 3.14 to 3.18 Å and 2 Cu at 2.84 Å. Form C, which is 0.13 eV higher, is at (0.32, 0.32, 0.17), with 1 Ga at 2.65 Å, 3 Te at 2.65 Å and 2 Cu at 2.44 Å. Form D, which is 0.17 eV higher, is at (0.16, 0.16, 0.17), with 3 Te at 2.63 to 2.70 Å, 1 In at 2.70 Å and 2 Cu at 2.45 Å.", "The path also needs 1 other kind of hop, with a lower saddle, which this calculation left to the potential.", "For comparison, r²SCAN+rVV10 by the DFT code puts the limiting saddle 0.14 eV above the same form of the interstitial, with the same correction for the cell's size, where HSE06 has 0.23. r²SCAN+rVV10's forces were already small for the interstitial and the saddle, which it left as the potential had relaxed them.", "On the interstitial as the potential had relaxed it, HSE06 found forces of 0.17 eV/Å (rms), and took 1 step, which moved atoms by up to 0.09 Å. On the saddle as the potential had relaxed it, HSE06 found forces of 0.18 eV/Å (rms), and took 1 step, which moved atoms by up to 0.14 Å.", "Of 32 candidate hops, the potential has a finished band for 29. The search dropped 2 of the 32 beforehand, for lying over about 5 eV halfway or for sliding to another resting place. With no correction for the cell's size, it has the limiting hop's top at 0.27 eV. The lowest hops that this calculation left to the potential are one from form B to form A, of 0.81 Å, with its top at 0.02 eV; one from form A to form A, of 1.28 Å along ⟨201⟩, at 0.02 eV; one from form A to form A, of 1.32 Å along ⟨201⟩, at 0.02 eV. Those with no finished band include one from form D to form D, in which 2 atoms move, by 2.48 and 2.48 Å, whose roughly relaxed middle lies at 0.51 eV.", "In the supercell the potential has 0.27 eV for the saddle that limits its own easiest path, and on the same structures, with no atom moved, a second potential, PET-OMat, has 0.14 eV."]}, "run_times": {"this_property": ["HSE06 single point (8 atoms, 32 k-points): 21 s on 16 vCPUs (AMD EPYC).", "HSE06 single point, 14 runs (65 atoms, 4 k-points, charged cell): 59 s to 3.2 min each on 32 vCPUs, summing to 23 min.", "r²SCAN+rVV10 single point (8 atoms, 32 k-points): 7 s on 4 vCPUs (Intel Xeon).", "r²SCAN+rVV10 single point, 6 runs (65 atoms, 4 k-points, charged cell): 25 to 32 s each on 16 vCPUs (AMD EPYC), summing to 2.7 min.", "The learned potential PET-MAD, relaxations and nudged elastic bands for an interstitial's hops, then single points of the smaller cell in PET-OMat (65 atoms, at least 29 paths, minima and saddles relaxed again with 321 atoms): 32 min on 16 vCPUs (AMD EPYC).", "The learned potential PET-MAD, finite-difference Hessian to precondition DFT's steps, 6 runs (65 atoms): 41 to 63 s each on 4 vCPUs (AMD EPYC), summing to 5.9 min.", "Together these used 22 vCPU-hours."]}}